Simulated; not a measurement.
{"formula": "Y3Ga5", "space_group": "Pnma", "property": "surface energy and work function", "of": {"face": "(0 1 0)", "terminations": ["YGa3, with Ga at 1.87 Å beneath it as cut", "Ga, with Y at 0.42 Å beneath it as cut"]}, "method": {"name": "r²SCAN on a slab", "program": "dft", "known_error": "In our r²SCAN tests, work functions were 0.2 eV too low on average and up to 0.7 (37 faces of 16 crystals), and five elements' mean surface energies within 21% of measurement; compounds' are untested."}, "notes": ["The surface stress is rough: in our test on one face of a metal, it went from 0.8 to 1.9 N/m with the mesh and the thickness.", "The cut breaks 22.8 Y–Ga (2.94 to 3.32 Å) and 8.6 Ga–Ga (2.62 to 2.84 Å) bonds per nm², for the two new faces together.", "The slab's two sides differ, so its energy and stress are their means, and any pair of numbers is in the order of the terminations.", "The slab is bare and stoichiometric. A learned potential (PET-OMat) chose its cut and starting positions, from which r²SCAN relaxed it, with its middle held. A reconstruction may have been missed, and no other thickness was tried."], "caution": "The crystal's structure or ground state is in some doubt; see the notes after the results.", "structure": {"cell": {"a": 11.437, "b": 9.62, "c": 6.13}, "sites": [["Y", "4c", 0.0785, 0.25, 0.149], ["Y", "8d", 0.1489, 0.5115, 0.6118], ["Ga", "4c", 0.0043, 0.25, 0.6286], ["Ga", "4c", 0.2539, 0.25, 0.819], ["Ga", "4c", 0.3031, 0.25, 0.4058], ["Ga", "8d", 0.0892, 0.5553, 0.1284]], "relaxed_in": "r²SCAN", "starting_structure": "a calculated one from the Materials Cloud three-dimensional crystals database, as copied in the data set Massive Atomic Diversity", "slab": {"atoms": 64, "thickness_A": 19.2, "surface_cell": {"a": 6.13, "b": 11.44, "gamma": 90.0}}}, "values": {"mean_surface_energy_J_per_m2": 1.29, "work_function_eV": [4.0, 3.86], "mean_tensile_surface_stress_averaged_over_directions_N_per_m": 1.9, "outer_atoms_move_out_from_slab_middle_A": [{"Y": 0.1, "Ga": {"least": 0.03, "greatest": 0.38}}, {"Ga": -0.05}]}, "ground_state": {"method": "r²SCAN", "program": "dft", "energy_above_hull_meV_per_atom": 30, "magnetic_order": "none"}, "notes_on_the_results": {"notes": ["The remaining notes are on the crystal's structure and ground state.", "Learned potentials relaxed some other structures of this formula and put them higher, and DFT didn't calculate them, so one may still be lower."]}, "run_times": {"this_property": ["The learned potential PET-OMat, first guess at the structure, which DFT may not use (32 atoms): 11 s on 4 vCPUs (AMD EPYC).", "The learned potential PET-OMat, screening and relaxations of candidate slabs, 5 runs: from 38 s (at most 112 atoms, 1 face) to 4.9 min (at most 112 atoms, 12 faces) on 16 vCPUs, summing to 11 min.", "r²SCAN relaxation in a fixed cell, 5 runs (cell with vacuum): from 55 s (32 atoms, 24 k-points, 5 steps) to 5.4 min (64 atoms, 24 k-points, 7 steps) on 16 vCPUs (Intel Xeon), summing to 14 min.", "r²SCAN single point, 8 runs: from 25 s (32 atoms, 54 k-points, cell with vacuum) to 4.4 min (64 atoms, 45 k-points, cell with vacuum) on 16 vCPUs, summing to 12 min.", "Together these used 9.7 vCPU-hours.", "These runs were for 5 cuts of its faces together."]}}